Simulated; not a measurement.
{"formula": "InF3", "space_group": "R-3c", "property": "relaxed structure and ground state", "method": {"name": "vdW-DF3-opt2", "program": "VASP 6.6.1", "in_general": "The crystal is relaxed with density functional theory in VASP, a plane-wave PAW code, using vdW-DF3-opt2, a nonlocal van der Waals functional, with spin. DFT starts from a learned potential's guess (PET-MAD or PET-OMat) where that lies near the starting structure, and from the starting structure too where the guess goes far. A few collinear magnetic orders are tried wherever a moment survives, and the relaxation keeps the starting symmetry unless such an order lowers it. All this is at 0 K, for perfectly ordered crystals, without zero-point energy, spin–orbit coupling or a Hubbard U. VASP gives the energies, forces and stresses, and our own optimiser moves the atoms and the cell, with the stress corrected for the finite cutoff."}, "values": {"volume_Å3_per_atom": 14.42, "density_g_per_cm3": 4.95, "formation_energy_eV_per_atom": -2.595, "band_gap_eV": 4.09, "least_direct_gap_eV": 4.12, "magnetic_order": "none"}, "structure": {"cell": {"a": 5.205, "c": 14.746}, "sites": [["In", "6b", 0, 0, 0], ["F", "18e", 0.3499, 0, 0.25]], "relaxed_in": "vdW-DF3-opt2", "starting_structure": "a measured one from the Crystallography Open Database", "before_relaxation": {"space_group": "R-3c", "cell": {"a": 5.41, "c": 14.377}, "sites": [["In", "6b", 0, 0, 0], ["F", "18e", 0.3916, 0, 0.25]]}}, "measured": ["Measured at an unlisted temperature: a = 5.410 Å and c = 14.377 Å (Hoppe and Kissel, Journal of Fluorine Chemistry 24, 327, 1984; COD 1535574). The relaxed volume is 5.1% smaller. In the measured cell, the relaxed fractional coordinates put every atom within 0.23 Å of its measured place."], "notes_on_the_results": {"notes": ["Relaxed InF₃: space group R-3c, 8 atoms in the primitive cell, 14.42 Å³ per atom, 4.95 g/cm³", "Neighbours: In has 6 F at 2.09 Å [InF₆ octahedron]. F has 2 In at 2.09 Å (136° apart). The shortest In–In distance is 3.88 Å.", "DFT ends in this structure both from the starting structure and from a learned potential's guess.", "Formation energy: −2.595 eV per atom, from tetragonal In (space group I4/mmm) and F₂ molecules.", "Magnetism: no moments survive from a start with parallel spins.", "Band gap (vdW-DF3-opt2): 4.09 eV, indirect, from the zone-boundary point k = (0, 0.5, 1) to Γ. The least direct gap is 4.12 eV, at Γ. Here k is in the reciprocal axes of the conventional cell."]}, "run_times": {"this_calculation": ["VASP, vdW-DF3-opt2 single point, 3 runs (8 atoms): from 21 s (50 k-points, spin-polarised, light settings) to 48 s (200 k-points) on 16 vCPUs (AMD EPYC), summing to 98 s.", "The learned potential PET-OMat, finite-difference Hessian to precondition DFT's relaxation, 2 runs (8 atoms): 11 to 13 s each on 4 vCPUs (AMD EPYC).", "VASP, vdW-DF3-opt2 relaxation, 2 runs (8 atoms): 70 s (50 k-points, 3 steps) and 1.9 min (3×3×3 k-mesh, 7 steps) on 16 vCPUs.", "VASP, vdW-DF3-opt2 single point with band energies (8 atoms, 108 k-points, bands at 81 k-points): 49 s on 16 vCPUs (AMD EPYC).", "Together these used 90 vCPU-minutes."]}}